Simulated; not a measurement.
{"formula": "Y2CoPt", "space_group": "Amm2", "property": "magnetic ground state among collinear orders", "method": {"name": "r²SCAN", "program": "dft", "known_error": "On metals of V to Ni other than oxides and halides in our tests, it told rightly whether a magnet has a net moment or is an antiferromagnet in 82 of 96, made strong magnets' net moments 14% too large on average, and gave moments to 13 of 22 that have no magnetic order. Its competing phases and elements may have used any of our builds. Put on one zero, their energies agreed within 0.13 meV per atom in nine of ten, but about one magnetic run in fifty ended in another state."}, "notes": ["The moments are spins alone, and a site's is that within a sphere whose radius is about 0.4 of its atom's shortest bond.", "A label such as Y2 counts that element's sites, in the structure's order.", "The values with spin–orbit coupling rest on a further run, with no atom moved and the spins started along c. All the others leave it out.", "r²SCAN puts the magnetic metals Cr, Fe and Co too low in energy beside many of their compounds, so one that has been made can seem unstable, most of all where that element is among its competing phases.", "Plain r²SCAN's moments in the antiferromagnetic metals that we tested were about right where the measured ones are large, but 1 to 2 μB too high where those are about 2 μB or less. Plain r²SCAN also gives moments, small or large, to many metals that have no magnetic order."], "caution": "Some of these results are doubtful; see the notes after them.", "structure": {"cell": {"a": 4.107, "b": 3.907, "c": 10.906}, "sites": [["Y", "2a", 0, 0, 0], ["Y", "2b", 0.5, 0, 0.2845], ["Co", "2a", 0, 0, 0.7116], ["Pt", "2b", 0.5, 0, 0.5659]], "relaxed_in": "r²SCAN", "starting_structure": "a calculated one from the Alexandria database"}, "values": {"magnetic_order": "antiferromagnetic", "kind_of_order_is_decided_in_this_method": true, "net_moment_μB_per_formula_unit": 0.0, "site_moments_μB": {"Y2": [0.17, -0.17], "Co": [1.65, -1.65], "Pt": [0.05, -0.05]}, "with_spin_orbit": {"sizes_of_spin_moments_μB": {"Y": {"from": 0.02, "to": 0.17}, "Co": 1.65}}, "without_it_on_the_same_k_points": {"sizes_of_spin_moments_μB": {"Y": {"from": 0.02, "to": 0.17}, "Co": 1.65}}, "list_of_orders": [{"order": "the ground state's order (spins opposed in none of the Co–Co pairs at 3.92 Å, none at 4.05 Å and all at 5.83 Å)", "energy_meV_per_magnetic_atom": -11.5}, {"order": "spins opposed in none of the Co–Co pairs at 3.92 Å, none at 4.05 Å and half at 5.83 Å", "energy_meV_per_magnetic_atom": -8.8}, {"order": "parallel spins", "energy_meV_per_magnetic_atom": 0}, {"order": "spins opposed in none of the Co–Co pairs at 3.92 Å, all at 4.05 Å and none at 5.83 Å", "energy_meV_per_magnetic_atom": 23}, {"order": "spins opposed in all of the Co–Co pairs at 3.92 Å, none at 4.05 Å and half at 5.83 Å", "energy_meV_per_magnetic_atom": 45}]}, "ground_state": {"method": "r²SCAN", "program": "dft", "energy_above_hull_meV_per_atom": 98}, "notes_on_the_results": {"notes": ["By their coarse meshes of k-points, the list's energies can be several meV off.", "Spins are parallel out to 5.67 Å, and opposed in all of the Co–Co pairs at 5.79 Å and in all at 7.10 Å. The spins form alternating (001) layers, 5.5 Å apart.", "This is the lowest state found from eight collinear starts. The list's distances and energies, per Co, are from rougher runs with fewer k-points, on the structure relaxed from parallel spins. With the two compared states relaxed and with the full k-points, this state lies 17.9 meV per Co below parallel spins. The list leaves out further states, from +41 up."]}}